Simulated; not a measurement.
{"formula": "RbPaO3", "space_group": "Pm-3m", "property": "refractive index and optical absorption", "method": {"name": "r²SCAN by independent particles, moved to HSE06's gap, without excitons, local fields, phonons or spin–orbit coupling", "program": "dft", "known_error": "In our tests on 54 crystals with direct gaps over 1.2 eV, it missed the refractive index measured below the gap by 3% on average, while Abbe numbers were about a quarter too high, and absorption near the edge was often only half the measured."}, "notes": ["If p, d or f levels of Pa form a band edge, spin–orbit coupling mixes them, which can brighten a weak or forbidden transition, though not one that parity forbids. r²SCAN misplaces the f levels of Pa, so the transitions from or to them are unreliable.", "The onsets share the error of HSE06's gap. In our three tests on gaps that end in an empty f level, HSE06 without spin–orbit coupling lay 0 to 1.1 eV above the measured optical gap.", "The remaining notes are on the crystal's structure and ground state.", "Few compounds of Pa have been made, so a missing competing phase is likelier than usual.", "Where empty 5f levels set the gap, that in r²SCAN can be far narrower than a hybrid functional's, and we haven't tested it against measurement.", "With spin–orbit coupling a gap in r²SCAN is usually too narrow, so it needn't be nearer the real one than the gap without."], "caution": "Some of these results are doubtful; see the notes after them.", "values": {"refractive_index_at_long_wavelengths": 1.94, "electronic_permittivity": 3.77, "refractive_index_at_589_nm": 1.98, "abbe_number": 37, "onset_of_direct_absorption_at_1_per_μm_eV": 5.68, "onset_above_band_gap_eV": 0.7, "onset_of_direct_absorption_at_10_per_μm_eV": 5.77, "direct_absorption_at_589_nm_per_μm": 0, "efficiency_of_an_ideal_solar_cell_0.5_μm_thick_by_direct_absorption_percent": 0.0}, "structure": {"cell": {"a": 4.382}, "sites": [["Rb", "1a", 0, 0, 0], ["Pa", "1b", 0.5, 0.5, 0.5], ["O", "3c", 0, 0.5, 0.5]], "relaxed_in": "r²SCAN", "starting_structure": "a calculated one from the Materials Project"}, "ground_state": {"method": "r²SCAN", "program": "dft", "energy_above_hull_meV_per_atom": 0, "magnetic_order": "none"}, "notes_on_the_results": {"notes": ["Every transition is moved up by 1.66 eV, which makes the least direct gap 5.24 eV, as in HSE06. The band gap in HSE06 is 4.97 eV, and without phonons nothing is absorbed between the two.", "The transition across r²SCAN's least direct gap, at Γ, is forbidden or nearly so: its Kane energy 2|p|²/m is under 0.01 eV. The first transition at that point whose mean Kane energy is 1 eV or more lies 1.78 eV higher.", "Direct absorption that is under 1 per μm, but can still matter in a thick piece, begins at the least direct gap of 5.24 eV.", "Up to 12 eV, the mean ε₂, smoothed by 0.1 eV, has peaks of 4.3 at 6.2 eV, 8.0 at 7.9 eV, 4.6 at 9.3 eV and 4.4 at 11.0 eV.", "Spin–orbit coupling, which is left out, narrows the least direct gap by 0.51 eV, and may move the onsets by as much."]}, "run_times": {"this_property": ["HSE06 single point with band energies (5 atoms, 54 k-points, bands at 2 k-points): 6 s on 16 vCPUs (AMD EPYC).", "r²SCAN single point with independent-particle optics (5 atoms, 256 k-points, 50 bands, k·p interpolation between the k-points): 20 s on 4 vCPUs (Intel Xeon 6975P-C).", "r²SCAN single point with independent-particle optics (5 atoms, 256 k-points, 1 k-point for the optics, 23 empty bands): 4 s on 4 vCPUs (Intel Xeon 6975P-C).", "Together these used 3.2 vCPU-minutes."]}}